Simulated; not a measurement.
{"formula": "C5H6OS2", "space_group": "Pna2_1", "property": "effective masses", "method": {"name": "r²SCAN+rVV10 without spin–orbit coupling or phonons, as the bare bands' conductivity masses, averaged over each edge's carriers at 300 K", "program": "The DFT code and BoltzTraP2 26.3.1"}, "notes": ["A carrier's mass is the harmonic mean over directions.", "The distance to the next band is the least at one k-point, among the states within 0.1 eV of the edge.", "A density-of-states mass gives the effective density of states at 300 K, and can lie under the conductivity mass where a band isn't parabolic.", "Coordinates of k are in the reciprocal axes of the conventional cell.", "The remaining notes are on the crystal's structure and ground state.", "In a crystal of molecules, the gap in r²SCAN+rVV10 was typically 35 to 45% narrower than by G₀W₀ in our tests."], "structure": {"cell": {"a": 19.332, "b": 3.905, "c": 7.932}, "sites": [["C", "4a", 0.0336, 0.2113, 0], ["C", "4a", 0.064, 0.3633, 0.1605], ["C", "4a", 0.0782, 0.2609, 0.8581], ["C", "4a", 0.1376, 0.4337, 0.8966], ["C", "4a", 0.1715, 0.4365, 0.5617], ["H", "4a", 0.0305, 0.5688, 0.2055], ["H", "4a", 0.0658, 0.1622, 0.7341], ["H", "4a", 0.0677, 0.1727, 0.261], ["H", "4a", 0.1218, 0.5601, 0.5383], ["H", "4a", 0.1667, 0.1591, 0.5522], ["H", "4a", 0.2101, 0.5281, 0.4718], ["O", "4a", 0.0237, 0.9291, 0.5002], ["S", "4a", 0.1475, 0.5413, 0.1088], ["S", "4a", 0.2037, 0.5585, 0.7662]], "relaxed_in": "r²SCAN+rVV10", "starting_structure": "a measured one from the Crystallography Open Database"}, "values": {"electron_mass_mₑ": 7.1, "electron_masses_by_direction_mₑ": {"along a": 4.8, "along c": 6.0, "along b": 22}, "electron_density_of_states_mass_mₑ": 5.9, "effective_density_of_conduction_states_at_300_K_per_cm3": 3.6e+20, "conduction_bottom_at": "Γ", "distance_to_the_next_conduction_band_eV": 0.0, "hole_mass_mₑ": 15, "hole_masses_by_direction_mₑ": {"along b": 10, "along c": 14, "along a": 36}, "hole_density_of_states_mass_mₑ": 12, "effective_density_of_valence_states_at_300_K_per_cm3": 1e+21, "valence_top_at": "near k = (0, 0.3, 0)", "distance_to_the_next_valence_band_eV": 0.0}, "ground_state": {"method": "r²SCAN+rVV10", "program": "dft", "energy_above_hull_meV_per_atom": 172, "magnetic_order": "none"}, "notes_on_the_results": {"notes": ["The remaining notes are on the crystal's structure and ground state.", "Its volume ends 6% smaller than in the measured structure from which it began. The calculation leaves out thermal and zero-point expansion.", "Another structure of this formula, in space group P2_1/c, made of separate C₅H₆OS₂ molecules whose atoms are bonded differently, lies 23 meV per atom below the crystal."], "on_the_method": {"known_error": "We have no test on crystals of molecules or on bands as narrow as its electrons' and holes', whose masses depend strongly on the functional, and whose real carriers often hop as small polarons."}}, "run_times": {"this_property": ["r²SCAN+rVV10 single point with band energies, 7 runs (56 atoms, 16 k-points): from 13 s (bands at 1 k-point) to 2.7 min (bands at 320 k-points) on 16 vCPUs (Intel Xeon), summing to 8.2 min.", "BoltzTraP2, band interpolation and Boltzmann transport (56 atoms, 14 bands, 219 irreducible k-points): 10 s on 4 vCPUs (Intel Xeon).", "Together these used 2.2 vCPU-hours."]}}